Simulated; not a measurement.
{"formula": "ScMg8Pd6", "space_group": "R-3", "property": "optical response and colour of a metal", "method": {"name": "r²SCAN", "program": "dft", "known_error": "In our tests on 21 metals, its reflectance near 633 nm missed the measured one by 4 percentage points in the median, but by 19 to 28 in copper, TiN and AuAl₂, and in an earlier test by 38 in VN."}, "notes": ["The spectrum is that of independent particles, without local fields or spin–orbit coupling. The free electrons' damping isn't calculated, but taken as 0.1 eV. The transitions between bands are smeared by 0.1 eV, and their lifetimes, which would smooth peaks and dips, are left out.", "A reflectance is a flat surface's at normal incidence, and the colour is that of its mirror reflection in daylight. They and ε are means over polarisations. The film is free-standing and has that mean ε, and the sunlight is AM1.5G. The sphere is far smaller than the wavelength, and a value for a range is a mean over photon energy.", "The lowest plasmon is taken as the first energy at which ε₁ rises through zero with an ε₂ under 2, or under 5 if that zero is sharp. The strongest peak of energy loss can lie far higher."], "values": {"unscreened_plasma_energy_of_free_electrons_eV": 4.61, "least_unscreened_plasma_energy_over_polarisations_eV": 4.37, "polarisation_of_plasmon_and_onset": "along c", "lowest_plasmon_eV": 7.73, "interband_onset_eV": null, "reflectance_percent": {"450 nm": 53, "550 nm": 64, "633 nm": 73, "650 nm": 73}, "permittivity_at_633_nm": {"ε1": -12, "ε2": 11}, "interband_ε2": {"0.5 eV": 101, "0.75 eV": 52, "1 eV": 33, "1.25 eV": 23, "1.5 eV": 15, "2 eV": 10, "3 eV": 8.4, "5 eV": 3.0}, "plasmonic_quality_−ε1/ε2_at_633_nm": 1.1, "colour_CIELAB": {"L*": 84, "a*": 4, "b*": 11, "C*": 12}, "sunlight_absorbed_by_an_opaque_piece_percent": 28, "daylight_through_a_10_nm_film_percent": 39, "width_of_hyperbolic_range_eV": 0.0, "absorption_of_a_small_sphere_in_water_um2_per_um3": {"400 to 700 nm": 27, "700 to 1350 nm": 3.8}, "mean_interband_ε2_from_800_to_2500_nm": 39}, "structure": {"cell": {"a": 7.75, "c": 16.353}, "sites": [["Sc", "3a", 0, 0, 0], ["Mg", "6c", 0, 0, 0.3344], ["Mg", "18f", 0.0032, 0.3282, 0.216], ["Pd", "18f", -0.0008, 0.6641, 0.2842]], "relaxed_in": "r²SCAN", "starting_structure": "a calculated one from the Alexandria database"}, "ground_state": {"method": "r²SCAN", "program": "dft", "energy_above_hull_meV_per_atom": 69, "magnetic_order": "none"}, "notes_on_the_results": {"notes": ["The free electrons' plasma energy is 4.61 eV (4.4 across c and 5.0 along c). The plasmon is given for light polarised along c, where the crystal conducts best. With the transitions between bands, the lowest plasmon lies at 7.73 eV, where that polarisation's ε₁ rises through zero and ε₂, with the free electrons' part, is 1.8. By axis, the lowest plasmons are: none under 8 eV across c and 7.73 eV along c.", "For light polarised along c, the ε₂ of the transitions between bands is already over 1 at 0.3 eV, the lowest energy that is looked at, so no onset is given. A clear window, in which it stays under 1 just above the plasmon, is looked for only where the plasmon lies under 5 eV.", "At 633 nm, by axis, ε is −12 + 14i across c and −12 + 5.3i along c. Depending on the polarisation, it reflects 68% across c and 81% along c, a contrast of 12 points by the unrounded values.", "Between 0.5 and 5 eV, a small sphere of it in water absorbs with its most prominent peak at 4.63 eV, where its cross-section for each volume is 147 μm² per μm³ and ε is −2.4 + 2.9i for the polarisation that absorbs most. The sphere's plasmon needs ε₁ near −3.5 and a small ε₂.", "From 7.73 eV to 7.97 eV, ε₁ is negative for one polarisation and positive for another. But to count as hyperbolic it has to be larger in size than ε₂ in both, and no such range is 0.05 eV wide. Within that stretch it comes nearest at 7.88 eV, where ε is −0.31 + 1.6i across c and 0.04 + 1.8i along c."]}, "run_times": {"this_property": ["r²SCAN single point with independent-particle optics (15 atoms, 6×6×6 k-mesh, 221 bands, k·p interpolation between the k-points): 74 s on 16 vCPUs (Intel Xeon)."]}}